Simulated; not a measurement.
{"material": "amorphous Si₀.₇Hf₀.₃O₂ on 4H-SiC", "family": "amorphous insulators on GaN and silicon carbide", "design": {"channel": "4H-SiC", "host": "Si", "guest": "Hf", "share": 0.3, "nitrogen": 0}, "what": "one periodic stack of amorphous Si₀.₇Hf₀.₃O₂ and 4H-SiC(0001), with two interfaces", "formula": "Hf10C120H24O80Si144", "method": "Quenched from the melt with the learned potential PET-MAD, and partly relaxed in r²SCAN with the channel's inner planes held. The barriers use this stack's line-up, HSE06 edges for the channel, and dielectric-dependent PBE0 edges for the vibrating glass. The channel is two mirrored halves, whose backs are capped with hydrogen and face each other across a gap.", "check_against_measurements": {"summary": "Barriers for holes were compared with 18 photoemission values from three groups, mostly of simple oxides on GaN. A change of insulator within one group's values was 0.63 eV off, against 1.03 eV for predicting no change, but among the metal oxides alone it was hardly better than predicting no change. Barriers for electrons failed the same check (1.6 eV off, no better than no change), and oxynitrides, the interface's own dipole and the other properties are unchecked.", "properties": {"barrier for holes": {"bar": "missed, with an error in a change of 0.63 eV, where 0.5 was allowed and predicting no change gives 1.03", "least_change_taken_as_resolved": "0.65 eV"}}, "failed": {"barrier for electrons": "an error in a change of 1.63 eV, against a bar of 0.50 and 1.60 for predicting no change"}}, "known_limit": "Against 12 measured cases on GaN and SiC, ten of this method's conduction edges were within about 0.8 eV, as often high as low. MgO's was about 3 eV too low, and that of an oxide of Al and Ti 1.5 eV too high. So a change in the barrier for electrons between insulators was no better than predicting none.", "caveats": ["By our own rule, a cell is partly crystallised if its cations' strongest Bragg peak is over half a perfect crystal's. Glassy ones have 0.15 to 0.4 of it, and some lie between.", "The hybrid's gaps of these glasses can miss those of real films by about 2 eV either way. Silica's is 9.9 eV against a measured 8.9 (Afanas'ev and Stesmans, 2000), and MgO's barriers on GaN are 2.3 eV for holes and 0.1 for electrons, against a measured 1.2 and 2.8 (Supardan and colleagues, 2019)."], "against_photoemission": "This very pair wasn't compared. In the check's SiO₂ on 4H-SiC, the insulator's conduction edge over the channel's valence edge is 0.13 eV above one group's measured value, and the barrier for holes is 0.88 eV above one group's measured value. This design may miss by another amount.", "quench_ps": 13.8, "partly_crystallised": false, "strongest_bragg_peak_of_the_cations": 0.201, "barriers_ev": {"electrons": 2.862, "holes": 2.447}, "r2scan_gap_at_one_k_point_ev": 1.794, "largest_force_left_ev_angstrom": 0.051, "structure_from_learned_potential": {"lattice_angstrom": [[9.228, 5.328, 0.0], [-9.228, 5.328, 0.0], [0.0, 0.0, 45.275]], "sites_fractional": [["Si", 0.0023, 0.5046, 0.6041], ["Si", 0.1683, 0.8347, 0.605], ["Si", 0.0064, 0.0091, 0.607], ["Si", 0.1706, 0.3363, 0.6041], ["Si", 0.3299, 0.6683, 0.6052], ["Si", 0.3338, 0.1697, 0.6051], ["Si", 0.5026, 0.5063, 0.6052], ["Si", 0.6672, 0.8349, 0.6047], ["Si", 0.5051, 0.0013, 0.6054], ["Si", 0.6646, 0.3359, 0.6074], ["Si", 0.831, 0.6702, 0.6062], ["Si", 0.8389, 0.1774, 0.6057], ["C", 0.167, 0.6699, 0.5897], ["C", 0.3365, 0.0029, 0.5924], ["C", 0.1686, 0.169, 0.5901], ["C", 0.3356, 0.5045, 0.5916], ["C", 0.4998, 0.8333, 0.5915], ["C", 0.5008, 0.337, 0.5923], ["C", 0.6682, 0.67, 0.5902], ["C", 0.8361, 0.0058, 0.5933], ["C", 0.669, 0.172, 0.5922], ["C", 0.8318, 0.5021, 0.5929], ["C", 0.0006, 0.8377, 0.5932], ["C", 0.0043, 0.3387, 0.5908], ["Si", 0.1668, 0.6671, 0.549], ["Si", 0.3339, 0.0004, 0.55], ["Si", 0.1667, 0.1666, 0.5492], ["Si", 0.3338, 0.501, 0.5497], ["Si", 0.4996, 0.8329, 0.5497], ["Si", 0.5003, 0.334, 0.5501], ["Si", 0.6669, 0.667, 0.5493], ["Si", 0.8342, 0.0012, 0.5504], ["Si", 0.6671, 0.168, 0.5501], ["Si", 0.8324, 0.5002, 0.5502], ["Si", 0.9998, 0.8341, 0.5504], ["Si", 0.0007, 0.3342, 0.5494], ["C", 0.1667, 0.5, 0.5359], ["C", 0.3333, 0.8333, 0.5359], ["C", 0.1667, 1.0, 0.5359], ["C", 0.3333, 0.3333, 0.5359], ["C", 0.5, 0.6667, 0.5359], ["C", 0.5, 0.1667, 0.5359], ["C", 0.6667, 0.5, 0.5359], ["C", 0.8333, 0.8333, 0.5359], ["C", 0.6667, 1.0, 0.5359], ["C", 0.8333, 0.3333, 0.5359], ["C", 0.0, 0.6667, 0.5359], ["C", 0.0, 0.1667, 0.5359], ["Si", 0.1667, 0.5, 0.4941], ["Si", 0.3333, 0.8333, 0.4941], ["Si", 0.1667, 1.0, 0.4941], ["Si", 0.3333, 0.3333, 0.4941], ["Si", 0.5, 0.6667, 0.4941], ["Si", 0.5, 0.1667, 0.4941], ["Si", 0.6667, 0.5, 0.4941], ["Si", 0.8333, 0.8333, 0.4941], ["Si", 0.6667, 1.0, 0.4941], ["Si", 0.8333, 0.3333, 0.4941], ["Si", 0.0, 0.6667, 0.4941], ["Si", 0.0, 0.1667, 0.4941], ["C", 0.1667, 0.6667, 0.4801], ["C", 0.3333, 0.0, 0.4801], ["C", 0.1667, 0.1667, 0.4801], ["C", 0.3333, 0.5, 0.4801], ["C", 0.5, 0.8333, 0.4801], ["C", 0.5, 0.3333, 0.4801], ["C", 0.6667, 0.6667, 0.4801], ["C", 0.8333, 0.0, 0.4801], ["C", 0.6667, 0.1667, 0.4801], ["C", 0.8333, 0.5, 0.4801], ["C", 0.0, 0.8333, 0.4801], ["C", 0.0, 0.3333, 0.4801], ["Si", 0.1667, 0.6667, 0.4384], ["Si", 0.3333, 0.0, 0.4384], ["Si", 0.1667, 0.1667, 0.4384], ["Si", 0.3333, 0.5, 0.4384], ["Si", 0.5, 0.8333, 0.4384], ["Si", 0.5, 0.3333, 0.4384], ["Si", 0.6667, 0.6667, 0.4384], ["Si", 0.8333, 0.0, 0.4384], ["Si", 0.6667, 0.1667, 0.4384], ["Si", 0.8333, 0.5, 0.4384], ["Si", 0.0, 0.8333, 0.4384], ["Si", 0.0, 0.3333, 0.4384], ["C", 1.0, 0.5, 0.4247], ["C", 0.1667, 0.8333, 0.4247], ["C", 0.0, 0.0, 0.4247], ["C", 0.1667, 0.3333, 0.4247], ["C", 0.3333, 0.6667, 0.4247], ["C", 0.3333, 0.1667, 0.4247], ["C", 0.5, 0.5, 0.4247], ["C", 0.6667, 0.8333, 0.4247], ["C", 0.5, 1.0, 0.4247], ["C", 0.6667, 0.3333, 0.4247], ["C", 0.8333, 0.6667, 0.4247], ["C", 0.8333, 0.1667, 0.4247], ["Si", 1.0, 0.5, 0.3828], ["Si", 0.1667, 0.8333, 0.3828], ["Si", 0.0, 0.0, 0.3828], ["Si", 0.1667, 0.3333, 0.3828], ["Si", 0.3333, 0.6667, 0.3828], ["Si", 0.3333, 0.1667, 0.3828], ["Si", 0.5, 0.5, 0.3828], ["Si", 0.6667, 0.8333, 0.3828], ["Si", 0.5, 1.0, 0.3828], ["Si", 0.6667, 0.3333, 0.3828], ["Si", 0.8333, 0.6667, 0.3828], ["Si", 0.8333, 0.1667, 0.3828], ["C", 0.1667, 0.6667, 0.3689], ["C", 0.3333, 0.0, 0.3689], ["C", 0.1667, 0.1667, 0.3689], ["C", 0.3333, 0.5, 0.3689], ["C", 0.5, 0.8333, 0.3689], ["C", 0.5, 0.3333, 0.3689], ["C", 0.6667, 0.6667, 0.3689], ["C", 0.8333, 0.0, 0.3689], ["C", 0.6667, 0.1667, 0.3689], ["C", 0.8333, 0.5, 0.3689], ["C", 0.0, 0.8333, 0.3689], ["C", 0.0, 0.3333, 0.3689], ["H", 0.1667, 0.6667, 0.3453], ["H", 0.3333, 0.0, 0.3453], ["H", 0.1667, 0.1667, 0.3453], ["H", 0.3333, 0.5, 0.3453], ["H", 0.5, 0.8333, 0.3453], ["H", 0.5, 0.3333, 0.3453], ["H", 0.6667, 0.6667, 0.3453], ["H", 0.8333, 0.0, 0.3453], ["H", 0.6667, 0.1667, 0.3453], ["H", 0.8333, 0.5, 0.3453], ["H", 0.0, 0.8333, 0.3453], ["H", 0.0, 0.3333, 0.3453], ["Si", 0.9964, 0.502, 0.9987], ["Si", 0.1609, 0.8295, 0.9975], ["Si", 0.9992, 0.0024, 0.9999], ["Si", 0.1617, 0.332, 0.9995], ["Si", 0.3311, 0.667, 0.9994], ["Si", 0.3332, 0.1734, 0.001], ["Si", 0.5035, 0.5026, 0.0012], ["Si", 0.6687, 0.8324, 0.9989], ["Si", 0.499, 0.0011, 0.0053], ["Si", 0.6638, 0.3365, 0.0013], ["Si", 0.8356, 0.6724, 0.0003], ["Si", 0.835, 0.1668, 0.0006], ["C", 0.166, 0.6677, 0.0133], ["C", 0.3306, 0.0005, 0.0119], ["C", 0.1653, 0.1678, 0.0142], ["C", 0.3324, 0.4999, 0.0124], ["C", 0.5011, 0.8344, 0.013], ["C", 0.4989, 0.3353, 0.0159], ["C", 0.6674, 0.6688, 0.0144], ["C", 0.8313, 0.999, 0.0142], ["C", 0.6672, 0.1684, 0.0131], ["C", 0.8312, 0.5025, 0.0139], ["C", 0.0015, 0.8373, 0.0138], ["C", 0.9983, 0.3357, 0.014], ["Si", 0.166, 0.6664, 0.055], ["Si", 0.3321, 0.9995, 0.0556], ["Si", 0.1662, 0.167, 0.0557], ["Si", 0.3324, 0.4993, 0.0551], ["Si", 0.5003, 0.8333, 0.0559], ["Si", 0.4999, 0.3344, 0.0566], ["Si", 0.6673, 0.6671, 0.0558], ["Si", 0.8333, 0.9994, 0.0556], ["Si", 0.6672, 0.1671, 0.0562], ["Si", 0.8332, 0.5009, 0.0555], ["Si", 0.0002, 0.8339, 0.0554], ["Si", 0.0002, 0.3341, 0.0555], ["C", 0.1667, 0.5, 0.0694], ["C", 0.3333, 0.8333, 0.0694], ["C", 0.1667, 1.0, 0.0694], ["C", 0.3333, 0.3333, 0.0694], ["C", 0.5, 0.6667, 0.0694], ["C", 0.5, 0.1667, 0.0694], ["C", 0.6667, 0.5, 0.0694], ["C", 0.8333, 0.8333, 0.0694], ["C", 0.6667, 1.0, 0.0694], ["C", 0.8333, 0.3333, 0.0694], ["C", 0.0, 0.6667, 0.0694], ["C", 0.0, 0.1667, 0.0694], ["Si", 0.1667, 0.5, 0.1112], ["Si", 0.3333, 0.8333, 0.1112], ["Si", 0.1667, 1.0, 0.1112], ["Si", 0.3333, 0.3333, 0.1112], ["Si", 0.5, 0.6667, 0.1112], ["Si", 0.5, 0.1667, 0.1112], ["Si", 0.6667, 0.5, 0.1112], ["Si", 0.8333, 0.8333, 0.1112], ["Si", 0.6667, 1.0, 0.1112], ["Si", 0.8333, 0.3333, 0.1112], ["Si", 0.0, 0.6667, 0.1112], ["Si", 0.0, 0.1667, 0.1112], ["C", 0.1667, 0.6667, 0.1252], ["C", 0.3333, 0.0, 0.1252], ["C", 0.1667, 0.1667, 0.1252], ["C", 0.3333, 0.5, 0.1252], ["C", 0.5, 0.8333, 0.1252], ["C", 0.5, 0.3333, 0.1252], ["C", 0.6667, 0.6667, 0.1252], ["C", 0.8333, 0.0, 0.1252], ["C", 0.6667, 0.1667, 0.1252], ["C", 0.8333, 0.5, 0.1252], ["C", 0.0, 0.8333, 0.1252], ["C", 0.0, 0.3333, 0.1252], ["Si", 0.1667, 0.6667, 0.1669], ["Si", 0.3333, 0.0, 0.1669], ["Si", 0.1667, 0.1667, 0.1669], ["Si", 0.3333, 0.5, 0.1669], ["Si", 0.5, 0.8333, 0.1669], ["Si", 0.5, 0.3333, 0.1669], ["Si", 0.6667, 0.6667, 0.1669], ["Si", 0.8333, 0.0, 0.1669], ["Si", 0.6667, 0.1667, 0.1669], ["Si", 0.8333, 0.5, 0.1669], ["Si", 0.0, 0.8333, 0.1669], ["Si", 0.0, 0.3333, 0.1669], ["C", 1.0, 0.5, 0.1806], ["C", 0.1667, 0.8333, 0.1806], ["C", 0.0, 0.0, 0.1806], ["C", 0.1667, 0.3333, 0.1806], ["C", 0.3333, 0.6667, 0.1806], ["C", 0.3333, 0.1667, 0.1806], ["C", 0.5, 0.5, 0.1806], ["C", 0.6667, 0.8333, 0.1806], ["C", 0.5, 1.0, 0.1806], ["C", 0.6667, 0.3333, 0.1806], ["C", 0.8333, 0.6667, 0.1806], ["C", 0.8333, 0.1667, 0.1806], ["Si", 1.0, 0.5, 0.2225], ["Si", 0.1667, 0.8333, 0.2225], ["Si", 0.0, 0.0, 0.2225], ["Si", 0.1667, 0.3333, 0.2225], ["Si", 0.3333, 0.6667, 0.2225], ["Si", 0.3333, 0.1667, 0.2225], ["Si", 0.5, 0.5, 0.2225], ["Si", 0.6667, 0.8333, 0.2225], ["Si", 0.5, 1.0, 0.2225], ["Si", 0.6667, 0.3333, 0.2225], ["Si", 0.8333, 0.6667, 0.2225], ["Si", 0.8333, 0.1667, 0.2225], ["C", 0.1667, 0.6667, 0.2364], ["C", 0.3333, 0.0, 0.2364], ["C", 0.1667, 0.1667, 0.2364], ["C", 0.3333, 0.5, 0.2364], ["C", 0.5, 0.8333, 0.2364], ["C", 0.5, 0.3333, 0.2364], ["C", 0.6667, 0.6667, 0.2364], ["C", 0.8333, 0.0, 0.2364], ["C", 0.6667, 0.1667, 0.2364], ["C", 0.8333, 0.5, 0.2364], ["C", 0.0, 0.8333, 0.2364], ["C", 0.0, 0.3333, 0.2364], ["H", 0.1667, 0.6667, 0.26], ["H", 0.3333, 0.0, 0.26], ["H", 0.1667, 0.1667, 0.26], ["H", 0.3333, 0.5, 0.26], ["H", 0.5, 0.8333, 0.26], ["H", 0.5, 0.3333, 0.26], ["H", 0.6667, 0.6667, 0.26], ["H", 0.8333, 0.0, 0.26], ["H", 0.6667, 0.1667, 0.26], ["H", 0.8333, 0.5, 0.26], ["H", 0.0, 0.8333, 0.26], ["H", 0.0, 0.3333, 0.26], ["O", 0.3012, 0.6621, 0.6412], ["O", 0.1724, 0.9095, 0.8366], ["O", 0.5235, 0.9954, 0.6405], ["O", 0.2986, 0.5106, 0.7027], ["O", 0.2325, 0.7968, 0.7928], ["Si", 0.1737, 0.3428, 0.706], ["O", 0.8278, 0.2877, 0.8336], ["O", 0.4247, 0.3434, 0.7823], ["O", 0.8463, 0.1616, 0.9648], ["O", 0.4468, 0.0928, 0.8877], ["O", 0.5238, 0.1294, 0.6859], ["O", 0.139, 0.3138, 0.741], ["O", 0.5857, 0.6173, 0.7998], ["O", 0.5948, 0.951, 0.8955], ["O", 0.3197, 0.1733, 0.6413], ["O", 0.6844, 0.3726, 0.8701], ["Si", 0.4543, 0.6078, 0.8791], ["Si", 0.5545, 0.9983, 0.6756], ["Si", 0.5576, 0.0792, 0.909], ["O", 0.7249, 0.0527, 0.6837], ["O", 0.7026, 0.235, 0.915], ["O", 0.5966, 0.9144, 0.792], ["O", 0.1435, 0.8184, 0.9623], ["Si", 0.2271, 0.9405, 0.8031], ["O", 0.2135, 0.2269, 0.69], ["Si", 0.938, 0.8897, 0.7872], ["O", 0.3466, 0.6777, 0.964], ["O", 0.3542, 0.225, 0.8362], ["Hf", 0.9964, 0.6626, 0.9331], ["O", 0.7681, 0.9885, 0.8485], ["Hf", 0.002, 0.7331, 0.8523], ["O", 0.0174, 0.5226, 0.64], ["O", 0.8486, 0.7829, 0.7602], ["O", 0.1098, 0.9625, 0.7837], ["O", 0.5022, 0.3412, 0.9173], ["O", 0.5207, 0.5297, 0.6414], ["O", 0.6452, 0.681, 0.6907], ["Hf", 0.48, 0.7011, 0.7148], ["O", 0.9952, 0.0241, 0.9639], ["O", 0.9441, 0.7673, 0.702], ["O", 0.9705, 0.1628, 0.9151], ["O", 0.4366, 0.4607, 0.8694], ["O", 0.8052, 0.6713, 0.6424], ["Hf", 0.742, 0.3329, 0.74], ["Si", 0.442, 0.2411, 0.8069], ["O", 0.5234, 0.4938, 0.9646], ["O", 0.0385, 0.1935, 0.8564], ["O", 0.7633, 0.5348, 0.9204], ["O", 0.5872, 0.7444, 0.8595], ["Si", 0.1365, 0.5611, 0.8868], ["O", 0.406, 0.8079, 0.7493], ["O", 0.6353, 0.324, 0.9659], ["Si", 0.1855, 0.1872, 0.6554], ["Si", 0.7679, 0.4008, 0.9021], ["Si", 0.662, 0.6743, 0.6552], ["O", 0.8777, 0.0045, 0.7935], ["O", 0.6533, 0.3363, 0.6439], ["Si", 0.0943, 0.2441, 0.8893], ["O", 0.5403, 0.5791, 0.7432], ["O", 0.8584, 0.2135, 0.6408], ["O", 0.6137, 0.3134, 0.8139], ["Hf", 0.9263, 0.1812, 0.8223], ["O", 0.1339, 0.3077, 0.9636], ["O", 0.168, 0.8135, 0.6409], ["O", 0.1274, 0.6576, 0.6886], ["O", 0.9456, 0.4798, 0.9016], ["O", 0.6491, 0.876, 0.7356], ["O", 0.0798, 0.3259, 0.797], ["O", 0.8517, 0.5547, 0.8314], ["O", 0.1046, 0.6223, 0.8574], ["Si", 0.1582, 0.6653, 0.6541], ["O", 0.6869, 0.4738, 0.7616], ["Si", 0.7512, 0.3855, 0.836], ["O", 0.3834, 0.0777, 0.7948], ["O", 0.2151, 0.2025, 0.897], ["Si", 0.238, 0.733, 0.7612], ["Hf", 0.7045, 0.6971, 0.9324], ["O", 0.3352, 0.6601, 0.8812], ["Si", 0.0782, 0.3855, 0.7647], ["O", 0.9832, 0.511, 0.9638], ["Hf", 0.6828, 0.8183, 0.815], ["Si", 0.0355, 0.6927, 0.7125], ["Si", 0.8568, 0.2143, 0.6765], ["Hf", 0.762, 0.6429, 0.7265], ["O", 0.0134, 0.2859, 0.6908], ["O", 0.1788, 0.5617, 0.7626], ["O", 0.4576, 0.8405, 0.689], ["Si", 0.5815, 0.9465, 0.7573], ["O", 0.6229, 0.1137, 0.7499], ["O", 0.6306, 0.4026, 0.7044], ["O", 0.0365, 0.0416, 0.6431], ["O", 0.4758, 0.9783, 0.9385], ["O", 0.9106, 0.3381, 0.7572], ["O", 0.6651, 0.8119, 0.9632], ["Hf", 0.3978, 0.7696, 0.9255], ["Si", 0.6362, 0.3003, 0.679], ["O", 0.7791, 0.8535, 0.9021], ["O", 0.8454, 0.6936, 0.9642], ["Si", 0.5545, 0.5029, 0.7734], ["O", 0.6646, 0.8164, 0.6408], ["O", 0.8765, 0.8065, 0.8195], ["Si", 0.9886, 0.1642, 0.95], ["O", 0.1841, 0.6748, 0.9163], ["O", 0.3508, 0.2022, 0.9654], ["O", 0.1428, 0.4137, 0.8917], ["O", 0.5081, 0.6521, 0.9143], ["O", 0.1515, 0.7778, 0.7384], ["Hf", 0.399, 0.2534, 0.8785], ["O", 0.9887, 0.7615, 0.8951], ["Si", 0.4998, 0.3351, 0.9515], ["O", 0.1809, 0.3245, 0.6398], ["O", 0.7933, 0.3149, 0.6908], ["O", 0.8985, 0.5491, 0.7276], ["Si", 0.6978, 0.9005, 0.8784]]}, "structure_after_r2scan": {"lattice_angstrom": [[9.228, 5.328, 0.0], [-9.228, 5.328, 0.0], [0.0, 0.0, 45.275]], "sites_fractional": [["Si", 0.0012, 0.5016, 0.6039], ["Si", 0.1674, 0.8318, 0.6052], ["Si", 0.0054, 0.006, 0.6066], ["Si", 0.1697, 0.3336, 0.6041], ["Si", 0.3292, 0.6655, 0.605], ["Si", 0.3334, 0.1672, 0.6048], ["Si", 0.5017, 0.5034, 0.6049], ["Si", 0.6664, 0.8321, 0.6047], ["Si", 0.5043, 0.9983, 0.6056], ["Si", 0.6641, 0.3326, 0.6071], ["Si", 0.8306, 0.6674, 0.6059], ["Si", 0.8379, 0.1737, 0.6056], ["C", 0.1662, 0.6676, 0.5896], ["C", 0.336, 0.0004, 0.5926], ["C", 0.1681, 0.1668, 0.5899], ["C", 0.3347, 0.5019, 0.5915], ["C", 0.4993, 0.8311, 0.5915], ["C", 0.5005, 0.3346, 0.5922], ["C", 0.6677, 0.6677, 0.59], ["C", 0.8351, 0.0029, 0.5932], ["C", 0.6681, 0.1688, 0.5922], ["C", 0.8312, 0.4995, 0.5927], ["C", 0.0003, 0.8352, 0.5932], ["C", 0.0034, 0.3359, 0.5909], ["Si", 0.1667, 0.6668, 0.5491], ["Si", 0.3338, 0.9998, 0.5502], ["Si", 0.1666, 0.1663, 0.5492], ["Si", 0.3337, 0.5005, 0.5497], ["Si", 0.4995, 0.8324, 0.5498], ["Si", 0.5002, 0.3336, 0.5501], ["Si", 0.6668, 0.6667, 0.5493], ["Si", 0.8339, 0.0006, 0.5504], ["Si", 0.6669, 0.1673, 0.5502], ["Si", 0.8323, 0.4997, 0.5503], ["Si", 0.9998, 0.8337, 0.5504], ["Si", 0.0007, 0.3338, 0.5495], ["C", 0.1667, 0.5, 0.5359], ["C", 0.3333, 0.8333, 0.5359], ["C", 0.1667, 1.0, 0.5359], ["C", 0.3333, 0.3333, 0.5359], ["C", 0.5, 0.6667, 0.5359], ["C", 0.5, 0.1667, 0.5359], ["C", 0.6667, 0.5, 0.5359], ["C", 0.8333, 0.8333, 0.5359], ["C", 0.6667, 1.0, 0.5359], ["C", 0.8333, 0.3333, 0.5359], ["C", 0.0, 0.6667, 0.5359], ["C", 0.0, 0.1667, 0.5359], ["Si", 0.1667, 0.5, 0.4941], ["Si", 0.3333, 0.8333, 0.4941], ["Si", 0.1667, 1.0, 0.4941], ["Si", 0.3333, 0.3333, 0.4941], ["Si", 0.5, 0.6667, 0.4941], ["Si", 0.5, 0.1667, 0.4941], ["Si", 0.6667, 0.5, 0.4941], ["Si", 0.8333, 0.8333, 0.4941], ["Si", 0.6667, 1.0, 0.4941], ["Si", 0.8333, 0.3333, 0.4941], ["Si", 0.0, 0.6667, 0.4941], ["Si", 0.0, 0.1667, 0.4941], ["C", 0.1667, 0.6667, 0.4801], ["C", 0.3333, 0.0, 0.4801], ["C", 0.1667, 0.1667, 0.4801], ["C", 0.3333, 0.5, 0.4801], ["C", 0.5, 0.8333, 0.4801], ["C", 0.5, 0.3333, 0.4801], ["C", 0.6667, 0.6667, 0.4801], ["C", 0.8333, 0.0, 0.4801], ["C", 0.6667, 0.1667, 0.4801], ["C", 0.8333, 0.5, 0.4801], ["C", 0.0, 0.8333, 0.4801], ["C", 0.0, 0.3333, 0.4801], ["Si", 0.1667, 0.6667, 0.4384], ["Si", 0.3333, 0.0, 0.4384], ["Si", 0.1667, 0.1667, 0.4384], ["Si", 0.3333, 0.5, 0.4384], ["Si", 0.5, 0.8333, 0.4384], ["Si", 0.5, 0.3333, 0.4384], ["Si", 0.6667, 0.6667, 0.4384], ["Si", 0.8333, 0.0, 0.4384], ["Si", 0.6667, 0.1667, 0.4384], ["Si", 0.8333, 0.5, 0.4384], ["Si", 0.0, 0.8333, 0.4384], ["Si", 0.0, 0.3333, 0.4384], ["C", 1.0, 0.5, 0.4247], ["C", 0.1667, 0.8333, 0.4247], ["C", 0.0, 0.0, 0.4247], ["C", 0.1667, 0.3333, 0.4247], ["C", 0.3333, 0.6667, 0.4247], ["C", 0.3333, 0.1667, 0.4247], ["C", 0.5, 0.5, 0.4247], ["C", 0.6667, 0.8333, 0.4247], ["C", 0.5, 1.0, 0.4247], ["C", 0.6667, 0.3333, 0.4247], ["C", 0.8333, 0.6667, 0.4247], ["C", 0.8333, 0.1667, 0.4247], ["Si", 1.0, 0.5, 0.3828], ["Si", 0.1667, 0.8333, 0.3828], ["Si", 0.0, 0.0, 0.3828], ["Si", 0.1667, 0.3333, 0.3828], ["Si", 0.3333, 0.6667, 0.3828], ["Si", 0.3333, 0.1667, 0.3828], ["Si", 0.5, 0.5, 0.3828], ["Si", 0.6667, 0.8333, 0.3828], ["Si", 0.5, 1.0, 0.3828], ["Si", 0.6667, 0.3333, 0.3828], ["Si", 0.8333, 0.6667, 0.3828], ["Si", 0.8333, 0.1667, 0.3828], ["C", 0.1667, 0.6667, 0.3689], ["C", 0.3333, 0.0, 0.3689], ["C", 0.1667, 0.1667, 0.3689], ["C", 0.3333, 0.5, 0.3689], ["C", 0.5, 0.8333, 0.3689], ["C", 0.5, 0.3333, 0.3689], ["C", 0.6667, 0.6667, 0.3689], ["C", 0.8333, 0.0, 0.3689], ["C", 0.6667, 0.1667, 0.3689], ["C", 0.8333, 0.5, 0.3689], ["C", 0.0, 0.8333, 0.3689], ["C", 0.0, 0.3333, 0.3689], ["H", 0.1667, 0.6667, 0.3453], ["H", 0.3333, 0.0, 0.3453], ["H", 0.1667, 0.1667, 0.3453], ["H", 0.3333, 0.5, 0.3453], ["H", 0.5, 0.8333, 0.3453], ["H", 0.5, 0.3333, 0.3453], ["H", 0.6667, 0.6667, 0.3453], ["H", 0.8333, 0.0, 0.3453], ["H", 0.6667, 0.1667, 0.3453], ["H", 0.8333, 0.5, 0.3453], ["H", 0.0, 0.8333, 0.3453], ["H", 0.0, 0.3333, 0.3453], ["Si", 0.9961, 0.4986, 0.9987], ["Si", 0.1607, 0.8269, 0.9974], ["Si", 0.9984, 0.9996, 0.0], ["Si", 0.1609, 0.3289, 0.9994], ["Si", 0.33, 0.6634, 0.9993], ["Si", 0.3323, 0.1701, 0.0009], ["Si", 0.5026, 0.4992, 0.0012], ["Si", 0.6674, 0.8289, 0.9986], ["Si", 0.4984, 0.9983, 0.0042], ["Si", 0.6633, 0.3331, 0.0013], ["Si", 0.8352, 0.6692, 0.0002], ["Si", 0.8343, 0.1642, 0.0005], ["C", 0.1655, 0.6649, 0.0133], ["C", 0.3305, 0.9982, 0.0118], ["C", 0.165, 0.1653, 0.0143], ["C", 0.3319, 0.4969, 0.0124], ["C", 0.5, 0.8319, 0.0127], ["C", 0.4984, 0.3327, 0.0159], ["C", 0.6668, 0.6658, 0.0142], ["C", 0.8302, 0.9961, 0.0141], ["C", 0.6665, 0.1654, 0.0131], ["C", 0.8308, 0.4996, 0.0138], ["C", 0.001, 0.8347, 0.0137], ["C", 0.9979, 0.3332, 0.014], ["Si", 0.1658, 0.6659, 0.0549], ["Si", 0.3321, 0.999, 0.0555], ["Si", 0.1662, 0.1666, 0.0556], ["Si", 0.3321, 0.4986, 0.055], ["Si", 0.5003, 0.8332, 0.0556], ["Si", 0.4997, 0.334, 0.0564], ["Si", 0.6673, 0.6667, 0.0556], ["Si", 0.8329, 0.9987, 0.0555], ["Si", 0.667, 0.1664, 0.056], ["Si", 0.8329, 0.5004, 0.0554], ["Si", 0.0002, 0.8335, 0.0552], ["Si", 0.0001, 0.3337, 0.0553], ["C", 0.1667, 0.5, 0.0694], ["C", 0.3333, 0.8333, 0.0694], ["C", 0.1667, 1.0, 0.0694], ["C", 0.3333, 0.3333, 0.0694], ["C", 0.5, 0.6667, 0.0694], ["C", 0.5, 0.1667, 0.0694], ["C", 0.6667, 0.5, 0.0694], ["C", 0.8333, 0.8333, 0.0694], ["C", 0.6667, 1.0, 0.0694], ["C", 0.8333, 0.3333, 0.0694], ["C", 0.0, 0.6667, 0.0694], ["C", 0.0, 0.1667, 0.0694], ["Si", 0.1667, 0.5, 0.1112], ["Si", 0.3333, 0.8333, 0.1112], ["Si", 0.1667, 1.0, 0.1112], ["Si", 0.3333, 0.3333, 0.1112], ["Si", 0.5, 0.6667, 0.1112], ["Si", 0.5, 0.1667, 0.1112], ["Si", 0.6667, 0.5, 0.1112], ["Si", 0.8333, 0.8333, 0.1112], ["Si", 0.6667, 1.0, 0.1112], ["Si", 0.8333, 0.3333, 0.1112], ["Si", 0.0, 0.6667, 0.1112], ["Si", 0.0, 0.1667, 0.1112], ["C", 0.1667, 0.6667, 0.1252], ["C", 0.3333, 0.0, 0.1252], ["C", 0.1667, 0.1667, 0.1252], ["C", 0.3333, 0.5, 0.1252], ["C", 0.5, 0.8333, 0.1252], ["C", 0.5, 0.3333, 0.1252], ["C", 0.6667, 0.6667, 0.1252], ["C", 0.8333, 0.0, 0.1252], ["C", 0.6667, 0.1667, 0.1252], ["C", 0.8333, 0.5, 0.1252], ["C", 0.0, 0.8333, 0.1252], ["C", 0.0, 0.3333, 0.1252], ["Si", 0.1667, 0.6667, 0.1669], ["Si", 0.3333, 0.0, 0.1669], ["Si", 0.1667, 0.1667, 0.1669], ["Si", 0.3333, 0.5, 0.1669], ["Si", 0.5, 0.8333, 0.1669], ["Si", 0.5, 0.3333, 0.1669], ["Si", 0.6667, 0.6667, 0.1669], ["Si", 0.8333, 0.0, 0.1669], ["Si", 0.6667, 0.1667, 0.1669], ["Si", 0.8333, 0.5, 0.1669], ["Si", 0.0, 0.8333, 0.1669], ["Si", 0.0, 0.3333, 0.1669], ["C", 1.0, 0.5, 0.1806], ["C", 0.1667, 0.8333, 0.1806], ["C", 0.0, 0.0, 0.1806], ["C", 0.1667, 0.3333, 0.1806], ["C", 0.3333, 0.6667, 0.1806], ["C", 0.3333, 0.1667, 0.1806], ["C", 0.5, 0.5, 0.1806], ["C", 0.6667, 0.8333, 0.1806], ["C", 0.5, 1.0, 0.1806], ["C", 0.6667, 0.3333, 0.1806], ["C", 0.8333, 0.6667, 0.1806], ["C", 0.8333, 0.1667, 0.1806], ["Si", 1.0, 0.5, 0.2225], ["Si", 0.1667, 0.8333, 0.2225], ["Si", 0.0, 0.0, 0.2225], ["Si", 0.1667, 0.3333, 0.2225], ["Si", 0.3333, 0.6667, 0.2225], ["Si", 0.3333, 0.1667, 0.2225], ["Si", 0.5, 0.5, 0.2225], ["Si", 0.6667, 0.8333, 0.2225], ["Si", 0.5, 1.0, 0.2225], ["Si", 0.6667, 0.3333, 0.2225], ["Si", 0.8333, 0.6667, 0.2225], ["Si", 0.8333, 0.1667, 0.2225], ["C", 0.1667, 0.6667, 0.2364], ["C", 0.3333, 0.0, 0.2364], ["C", 0.1667, 0.1667, 0.2364], ["C", 0.3333, 0.5, 0.2364], ["C", 0.5, 0.8333, 0.2364], ["C", 0.5, 0.3333, 0.2364], ["C", 0.6667, 0.6667, 0.2364], ["C", 0.8333, 0.0, 0.2364], ["C", 0.6667, 0.1667, 0.2364], ["C", 0.8333, 0.5, 0.2364], ["C", 0.0, 0.8333, 0.2364], ["C", 0.0, 0.3333, 0.2364], ["H", 0.1667, 0.6667, 0.26], ["H", 0.3333, 0.0, 0.26], ["H", 0.1667, 0.1667, 0.26], ["H", 0.3333, 0.5, 0.26], ["H", 0.5, 0.8333, 0.26], ["H", 0.5, 0.3333, 0.26], ["H", 0.6667, 0.6667, 0.26], ["H", 0.8333, 0.0, 0.26], ["H", 0.6667, 0.1667, 0.26], ["H", 0.8333, 0.5, 0.26], ["H", 0.0, 0.8333, 0.26], ["H", 0.0, 0.3333, 0.26], ["O", 0.2999, 0.6576, 0.641], ["O", 0.1703, 0.8926, 0.8368], ["O", 0.5215, 0.9887, 0.6407], ["O", 0.2954, 0.4986, 0.7029], ["O", 0.2319, 0.7793, 0.7934], ["Si", 0.171, 0.3305, 0.7062], ["O", 0.8206, 0.265, 0.8333], ["O", 0.4199, 0.3254, 0.7824], ["O", 0.846, 0.1577, 0.9647], ["O", 0.4445, 0.08, 0.8891], ["O", 0.5242, 0.1219, 0.6863], ["O", 0.1355, 0.2977, 0.741], ["O", 0.5828, 0.5988, 0.7997], ["O", 0.594, 0.9398, 0.8953], ["O", 0.319, 0.1697, 0.641], ["O", 0.6843, 0.3576, 0.8703], ["Si", 0.4502, 0.5931, 0.8792], ["Si", 0.5525, 0.9889, 0.6758], ["Si", 0.558, 0.0673, 0.9099], ["O", 0.7231, 0.042, 0.6835], ["O", 0.702, 0.2237, 0.9155], ["O", 0.5954, 0.8958, 0.7923], ["O", 0.1445, 0.8139, 0.9622], ["Si", 0.2252, 0.9226, 0.8032], ["O", 0.2111, 0.2164, 0.6898], ["Si", 0.9351, 0.8695, 0.7871], ["O", 0.3434, 0.6673, 0.9639], ["O", 0.3511, 0.2077, 0.8366], ["Hf", 0.9975, 0.6563, 0.9333], ["O", 0.7685, 0.9713, 0.8486], ["Hf", 0.9993, 0.7158, 0.8519], ["O", 0.0159, 0.5185, 0.6399], ["O", 0.8438, 0.7622, 0.7605], ["O", 0.1067, 0.9415, 0.7836], ["O", 0.5017, 0.3358, 0.9172], ["O", 0.5197, 0.5255, 0.641], ["O", 0.6441, 0.671, 0.6905], ["Hf", 0.4789, 0.6884, 0.7146], ["O", 0.9943, 0.0197, 0.964], ["O", 0.9405, 0.7491, 0.7023], ["O", 0.9689, 0.1528, 0.9152], ["O", 0.4334, 0.4467, 0.8691], ["O", 0.8042, 0.6664, 0.6421], ["Hf", 0.74, 0.3157, 0.74], ["Si", 0.4386, 0.2244, 0.8072], ["O", 0.5235, 0.4891, 0.9644], ["O", 0.0374, 0.1838, 0.8568], ["O", 0.7632, 0.5235, 0.9204], ["O", 0.5842, 0.7294, 0.8599], ["Si", 0.1338, 0.5475, 0.8874], ["O", 0.4041, 0.7905, 0.7498], ["O", 0.6334, 0.3181, 0.9659], ["Si", 0.1839, 0.1813, 0.6551], ["Si", 0.7683, 0.3895, 0.9024], ["Si", 0.6613, 0.6689, 0.6549], ["O", 0.8753, 0.9847, 0.7937], ["O", 0.6525, 0.3286, 0.6436], ["Si", 0.0938, 0.2327, 0.8897], ["O", 0.5361, 0.5622, 0.7431], ["O", 0.8569, 0.2056, 0.6408], ["O", 0.6104, 0.2978, 0.814], ["Hf", 0.9231, 0.1623, 0.8226], ["O", 0.1328, 0.3031, 0.9635], ["O", 0.1661, 0.808, 0.6411], ["O", 0.1276, 0.6476, 0.6887], ["O", 0.9458, 0.4667, 0.902], ["O", 0.6479, 0.8601, 0.7356], ["O", 0.0759, 0.3064, 0.7972], ["O", 0.8527, 0.5348, 0.8308], ["O", 0.1024, 0.6057, 0.8576], ["Si", 0.1571, 0.6599, 0.654], ["O", 0.6805, 0.4533, 0.7611], ["Si", 0.7485, 0.3669, 0.836], ["O", 0.3805, 0.0611, 0.7951], ["O", 0.2132, 0.1882, 0.8971], ["Si", 0.236, 0.7149, 0.7618], ["Hf", 0.6997, 0.6838, 0.9329], ["O", 0.3334, 0.6482, 0.8813], ["Si", 0.0747, 0.3677, 0.765], ["O", 0.9833, 0.5043, 0.9637], ["Hf", 0.681, 0.7987, 0.815], ["Si", 0.0334, 0.6763, 0.7131], ["Si", 0.855, 0.2033, 0.6763], ["Hf", 0.7574, 0.6239, 0.726], ["O", 0.0111, 0.2745, 0.6908], ["O", 0.176, 0.5436, 0.7631], ["O", 0.4569, 0.8309, 0.6893], ["Si", 0.5798, 0.9292, 0.7576], ["O", 0.6206, 0.0959, 0.75], ["O", 0.6319, 0.3972, 0.7035], ["O", 0.0352, 0.0368, 0.6427], ["O", 0.4792, 0.9663, 0.9394], ["O", 0.9069, 0.3202, 0.7575], ["O", 0.6622, 0.8046, 0.9629], ["Hf", 0.3962, 0.7571, 0.9255], ["Si", 0.6364, 0.2924, 0.6786], ["O", 0.775, 0.8385, 0.9024], ["O", 0.8451, 0.6871, 0.964], ["Si", 0.5499, 0.4845, 0.7732], ["O", 0.6637, 0.8114, 0.6408], ["O", 0.8748, 0.7868, 0.8197], ["Si", 0.9876, 0.1592, 0.9501], ["O", 0.1832, 0.6643, 0.9164], ["O", 0.3494, 0.198, 0.9653], ["O", 0.1456, 0.4028, 0.8927], ["O", 0.5039, 0.637, 0.9145], ["O", 0.1491, 0.7595, 0.7391], ["Hf", 0.3972, 0.24, 0.8788], ["O", 0.987, 0.747, 0.8946], ["Si", 0.4986, 0.3293, 0.9513], ["O", 0.1801, 0.3195, 0.6398], ["O", 0.792, 0.3042, 0.6906], ["O", 0.8969, 0.5313, 0.7278], ["Si", 0.6949, 0.8858, 0.8784]]}, "definitions": "The barrier for holes is the channel's valence edge less the insulator's, and that for electrons is the insulator's conduction edge less the channel's. By our own rule, the glass's valence edge passes over one filled level for every 20 anions, which in oxides usually puts it 0.2 to 0.7 eV under the highest, and with nitrogen can put it further. Its conduction edge passes over up to as many empty levels that are spread over fewer than ten atoms.", "run_times": ["r²SCAN and HSE06 on the channel's crystal (8 atoms): 8 s on 16 vCPUs (Intel Xeon).", "melt, quench and vibrations of the glass with PET-MAD, 6 runs (111 atoms): 2,100 to 2,562 s each on 4 vCPUs (AMD EPYC).", "r²SCAN relaxation of the glass in the DFT code, 6 runs (111 atoms): 136 to 384 s each on 16 vCPUs (AMD EPYC, Intel Xeon).", "levels of the glass in the DFT code, once with HSE06 and twice with dielectric-dependent PBE0, 6 runs (111 atoms): 381 to 595 s each on 16 vCPUs (AMD EPYC, Intel Xeon).", "melt and quench of the insulator on the channel with PET-MAD, 10 runs (282 atoms): 1,130 to 2,326 s each on 16 vCPUs (AMD EPYC).", "r²SCAN relaxation of the stack in the DFT code, 10 runs (378 atoms): 210 to 433 s each on 16 vCPUs (AMD EPYC, Intel Xeon)."]}